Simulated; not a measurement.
{"formula": "BN", "space_group": "P6_3/mmc", "property": "point defect", "of": {"defect": "Ba on B's site"}, "method": {"name": "r²SCAN+rVV10 supercell at one k-point, searched from several starting structures in PBEsol, relaxed in VASP, given its energies by single points in our DFT code, corrected for its size, and set against HSE06's band edges, with VASP's changes of energy in a larger supercell of 200 atoms", "program": "VASP 6.6.1 for the supercells' structures, with our DFT code for their energies, our DFT code for the band edges and the permittivity, and pydefect 0.10.1 for the correction", "known_error": "This sort of defect wasn't checked systematically, but donors' levels deeper than 0.1 eV were 0.4 eV from measured ones on average, and anion vacancies' 0.6 eV; formation energies were 0.5 eV off for Schottky and Frenkel pairs, nearly all in halides, and a like calculation of neutral oxygen vacancies was 0.8 eV off; those tests had no larger supercell. All those tests but the oxygen vacancies' had VASP's energies for the supercells, and not our DFT code's. The cells weren't relaxed again in our DFT code, which would usually change the energies only slightly. A capture's relaxation and emission peak are more sensitive to that."}, "notes": ["Charges from +3 to −1 were calculated, in a supercell of 96 atoms whose images lie 9.9 Å apart. There, at one mean-value k-point, away from Γ, VASP relaxed 16 defect structures with PBEsol, and then, with r²SCAN+rVV10, the best at each charge that the defect held. A relaxation stops, often at its first step in the second functional, once it is predicted to gain under 4 meV more in the first or 8 meV in the second, and that gain is counted. One that runs out of steps may have up to 50 meV left. The size correction (after Kumagai and Oba) uses a static permittivity of 3.2 to 6.3 by axis.", "Each charge's spin was chosen at a k-point that splits degenerate levels, and in PBEsol unless another came close there, so a higher one may be the true one. Only the nearest neighbours are listed, so longer bonds may be left out. HSE06 often makes so wide a gap too narrow, by a few tenths of an eV or, in the widest, by over 2 eV, so levels may lie further from one edge or both than is given, and one just inside the true gap may be missed. The edges' error also passes into the formation energies of charged states, and of those with a shallow or localised carrier.", "The remaining notes are on the crystal's structure and ground state.", "The gap in r²SCAN+rVV10 is typically 20 to 30% too narrow, by our tests."], "caution": "Some of these results are doubtful; see the notes after them.", "values": {"host_band_gap_eV": 5.52, "stable_charges": [1, 0, -1], "transition_levels": [{"charges": "+1/0", "above_valence_band_eV": 1.52, "below_conduction_band_eV": 4.0}, {"charges": "0/-1", "above_valence_band_eV": 2.4, "below_conduction_band_eV": 3.12}], "formation_energy_with_fermi_level_at_valence_band_top_eV": {"+1": 4.9, "0": 6.42, "-1": 8.81}, "formation_energy_with_fermi_level_in_mid_gap_eV": 6.06, "growth_for_these_energies": {"favours_the_defect": "most", "chemical_potentials_from_elements_at_0_K_eV": {"Ba": -1.24, "B": -1.79}, "in_equilibrium_with": ["N₂ gas at 1000 K and 1 bar", "solid Ba₃B₂N₄ from the Materials Project"]}, "unpaired_electrons": {"+1": 2, "0": 1, "-1": 0}, "capture_of_a_carrier": {"charge_before": 0, "captures": "electron", "zero_phonon_line_eV": 3.12, "relaxation_energy_eV": 0.74, "mean_phonon_energy_meV": 103, "huang_rhys_factor": null, "classical_barrier_to_nonradiative_capture_eV": 1.91, "emission_peak_if_radiative_eV": 2.38, "emission_width_at_300_K_eV": 0.66}}, "structure": {"cell": {"a": 2.501, "c": 6.526}, "sites": [["B", "2c", "1/3", "2/3", 0.25], ["N", "2d", "1/3", "2/3", 0.75]], "relaxed_in": "r²SCAN+rVV10", "starting_structure": "a measured one from the Crystallography Open Database"}, "ground_state": {"method": "r²SCAN+rVV10", "program": "our DFT code", "energy_above_hull_meV_per_atom": 0, "magnetic_order": "none"}, "notes_on_the_results": {"notes": ["Aligned by the mean electrostatic potential, HSE06's valence-band top lies 0.54 eV below r²SCAN+rVV10's, and its conduction-band bottom 0.23 eV above r²SCAN+rVV10's, whose gap is 4.76 eV with the supercell's settings. Unless it is said below, a deep level stays put while those edges move, so its depth changes by that edge's shift.", "The formation energies and levels are from single points in our DFT code with r²SCAN+rVV10, at the same k-point, on the structures that VASP relaxed: the perfect cell's and the defect's at charges of +3, +1, 0 and −1. The elements' energies are our DFT code's too, as the chemical potentials are. The structures, the spins, the orbitals that decide which states count, the changes in the larger supercell and the relaxation that follows a capture are VASP's. So are r²SCAN's own gap and band edges above.", "With r²SCAN+rVV10, VASP also relaxed the states that are stable or nearly so in a larger supercell, of 200 atoms whose images lie 12.5 Å apart, and corrected them likewise. That changed their energies by −0.11 eV at +1, +0.04 eV at 0 and +0.11 eV at −1. The results include those changes, while the structures, the relaxation that follows a capture and any other state's energy are the first cell's. Counting from the valence-band top, the first cell alone gave (+1/0) at 1.37 eV; (0/−1) at 2.33 eV. A still larger cell might move (+1/0) and the formation energy by up to as much again, either way.", "At a charge of −1, it has 4 N at 2.40 to 2.76 Å and 3 B at 2.89 Å, where B had 3 N at 1.44 Å and 2 B at 2.50 Å, and lies 1.1 Å off the site, and 2 N atoms have moved 1.1 Å off their sites. At a charge of 0, with one unpaired electron and 52% of the atoms' spin on one N, it has 4 N at 2.48 to 2.70 Å and 6 B at 2.86 to 3.02 Å, where B had 3 N at 1.44 Å and 3 B at 2.50 Å, and lies 1.3 Å off the site, and 4 N atoms have moved 0.6 to 0.7 Å off their sites. At a charge of +1, with two unpaired electrons and 80% of the atoms' spin on three N, it has 4 N at 2.58 to 2.66 Å and 7 B at 2.85 to 3.13 Å, where B had 3 N at 1.44 Å and 4 B at 2.50 Å, and lies 1.4 Å off the site, and 3 N atoms have moved 0.7 to 0.8 Å off their sites.", "At a charge of 0 the defect can capture an electron from the conduction-band bottom, which frees 3.12 eV. The atoms then move, by 5.6 amu^½ Å in mass-weighted distance, and give 0.74 eV to phonons, so the emission peaks at 2.38 eV. Of that relaxation, 0.23 eV is the correction for the cell's size, mostly for the ions' polarisation beyond it. The motion and its forces are only those within the cell. By the forces that set off that motion, the phonons' mean energy is 103 meV, and so the Huang–Rhys factor is 7.2. That makes the band 0.65 eV wide at half its height in the cold, and 0.66 eV at 300 K. The two states' parabolas cross 1.9 eV up, which is the classical barrier to capture without light. Any error in HSE06's gap passes into these energies. Stiff modes rule the phonons' mean energy, and far softer ones the atoms' motion, so that Huang–Rhys factor can't be trusted. In our tests in GaN, this method's emission peaks were 0.15 to 0.9 eV too low.", "With the Fermi level at the valence-band top, the formation energy is 7.94 eV at a charge of +3. By these runs that charge is never stable, and in a larger cell the defect may not keep it.", "N₂ is taken as no richer than at 1000 K and 1 bar, and all else is at 0 K. The supercell's shape and volume were held, and the strain around this Ba reaches its images, so the formation energies may be too high or too low."]}, "run_times": {"this_property": ["Our DFT code, r²SCAN single point, 2 runs (4 atoms): 3 s (324 k-points) and 7 s (1,350 k-points) on 4 vCPUs.", "Our DFT code, r²SCAN single point with band energies, 4 runs (4 atoms): from 2 s (720 k-points, bands at 4 k-points) to 4 s (324 k-points, bands at 140 k-points) on 4 vCPUs, summing to 12 s.", "Our DFT code, HSE06 single point with band energies (4 atoms, 192 k-points, bands at 6 k-points): 12 s on 16 vCPUs (AMD EPYC).", "Our DFT code, r²SCAN DFPT Γ-point phonons, permittivity and Born charges with their ground state (4 atoms, 324 k-points, further k-points of its own for the field's response): 8 s on 4 vCPUs (Intel Xeon 6975P-C).", "pydefect, finite-size charge corrections, 20 runs: 2 to 4 s each on 4 vCPUs, summing to 62 s.", "Our DFT code, r²SCAN+rVV10 single point, 5 runs (96 atoms, 1 k-point): from 21 s to 75 s (spin-polarised, charged cell) on 4 vCPUs (Intel Xeon), summing to 3.9 min.", "Our DFT code, r²SCAN+rVV10 single point with band energies (4 atoms, 720 k-points, bands at 4 k-points): 6 s on 4 vCPUs (Intel Xeon).", "Its runs, timed or not, include those on the perfect crystal, and any on an element, but not those behind its hull of competing phases."]}}